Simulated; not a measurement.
{"formula": "TaIrSe4", "space_group": "Cm", "property": "Bader charges", "method": {"name": "r²SCAN+rVV10, with Bader's analysis of the density", "program": "our DFT code", "known_error": "In our tests on over 100 crystals, our DFT code's and VASP's mean charges of an element differed by 0.01 e in the median, and by about 0.3 e at most, in perchlorates, where our DFT code's match a calculation with all the electrons."}, "notes": ["Sites are numbered by element in the order of the structure's list, and are given only where an element's atoms differ by 0.05 e or more.", "A Bader charge is not an oxidation state: in a salt it's usually smaller, and in an alloy it also counts how the atoms share the space.", "Our own script averages the atoms' charges, and gives any maximum of the density on a bond between two like atoms of a non-metal or metalloid to those atoms.", "The values leave out spin–orbit coupling.", "The remaining notes are on the crystal's structure and ground state.", "With spin–orbit coupling a gap in r²SCAN+rVV10 is usually too narrow, so it needn't be nearer the real one than the gap without."], "caution": "The crystal's structure or ground state is in some doubt; see the notes after the results.", "structure": {"cell": {"a": 12.976, "b": 3.595, "c": 5.847, "beta": 104.41}, "sites": [["Ir", "2a", 0, 0, 0], ["Ta", "2a", 0.4908, 0, 0.598], ["Se", "2a", 0.1027, 0, 0.4283], ["Se", "2a", 0.394, 0, 0.1318], ["Se", "2a", 0.6336, 0, 0.9621], ["Se", "2a", 0.8543, 0, 0.6221]], "relaxed_in": "r²SCAN+rVV10", "starting_structure": "a calculated one from the Alexandria database"}, "values": {"mean_charges_e": {"Ir": 0.08, "Ta": 1.84, "Se": -0.48}, "charges_of_unlike_sites_e": {"Se1": -0.59, "Se2": -0.36, "Se3": -0.38, "Se4": -0.58}, "mean_basin_volumes_Å3": {"Ir": 16.7, "Ta": 12.7, "Se": 25.7}}, "ground_state": {"method": "r²SCAN+rVV10", "program": "our DFT code", "energy_above_hull_meV_per_atom": 10, "magnetic_order": "none"}, "notes_on_the_results": {"notes": ["The remaining notes are on the crystal's structure and ground state.", "The crystal lies 10 meV per atom above another structure of this formula, one built by analogy with a form of TaIrTe₄, in space group Pmn2_1.", "At its size, the gap in r²SCAN+rVV10 is typically 20 to 40% too narrow, by our tests, and can be under half the real one."]}, "run_times": {"this_property": ["Our DFT code, r²SCAN+rVV10 single point with Bader charges (6 atoms, 336 k-points): 36 s on 4 vCPUs (AMD EPYC)."]}}